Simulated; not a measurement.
{"formula": "SrZnGa", "space_group": "C2/m", "property": "Bader charges", "method": {"name": "r²SCAN, with Bader's analysis of the density", "program": "our DFT code", "known_error": "In our tests on over 100 crystals, our DFT code's and VASP's mean charges of an element differed by 0.01 e in the median, and by about 0.3 e at most, in perchlorates, where our DFT code's match a calculation with all the electrons."}, "notes": ["A Bader charge is not an oxidation state: in a salt it's usually smaller, and in an alloy it also counts how the atoms share the space.", "Our own script averages the atoms' charges, and gives any maximum of the density on a bond between two like atoms of a non-metal or metalloid to those atoms.", "Electrons between the atoms, as in an electride, count as an atom's unless the density has a maximum there."], "structure": {"cell": {"a": 10.944, "b": 4.619, "c": 7.742, "beta": 133.83}, "sites": [["Sr", "4i", 0.0428, 0, 0.2985], ["Zn", "4i", 0.3281, 0, 0.2669], ["Ga", "4i", 0.3399, 0, 0.895]], "relaxed_in": "r²SCAN", "starting_structure": "a calculated one from the Alexandria database"}, "values": {"mean_charges_e": {"Sr": 1.32, "Zn": -0.54, "Ga": -0.78}, "mean_basin_volumes_Å3": {"Sr": 19.9, "Zn": 23.9, "Ga": 26.8}}, "ground_state": {"method": "r²SCAN", "program": "our DFT code", "energy_above_hull_meV_per_atom": 7, "magnetic_order": "none"}, "notes_on_the_results": {"notes": ["The remaining notes are on the crystal's structure and ground state.", "The crystal lies 7 meV per atom above another structure of this formula, one from OQMD in space group Imm2."]}, "run_times": {"this_property": ["Our DFT code, r²SCAN single point with Bader charges (6 atoms, 672 k-points): 32 s on 4 vCPUs (Intel Xeon)."]}}